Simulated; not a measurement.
{"property": "core-level binding energies and their shifts (XPS)", "surface": "aminated monoclinic HfO₂(001), with 3.8 bridging NH₂ and 3.8 bridging OH per nm²", "species": "O (oxygen atom), after a reaction on the surface. It has become H2NO (with NH2 from the slab, bonded to the surface's Hf). Within the slab 2 Hf–N bonds opened.", "structure_from": "r²SCAN+rVV10 in our DFT code relaxed it, after a search with a learned potential. That search was for the whole adsorbate and met this product on the way, so other products may lie lower, and the barrier to it wasn't calculated. In that functional it lies at -3.43 eV from the clean slab and the free adsorbate.", "series": ["Core levels of the products of the adsorption of single atoms on aminated monoclinic HfO₂(001), with 3.8 bridging NH₂ and 3.8 bridging OH per nm², changing the element", "Core levels of the products of the adsorption of OHx on aminated monoclinic HfO₂(001), with 3.8 bridging NH₂ and 3.8 bridging OH per nm², changing the number of H", "Core levels of the products of the adsorption of O on monoclinic HfO₂(001), changing how the surface is ended"], "slab": "The slab was cut from the bulk crystal, with 4 trilayers, of which the lowest is held. NH₃ was split on it, at places that were sought with the learned potential PET-MAD and ranked in r²SCAN+rVV10. Its back has the same ending, which is held too. Here its cell has 24 H, 8 N, 65 O and 32 Hf in all, on 1.06 nm², which makes 0.95 of the added species per nm². The clean face is metastable, as a rearranged form of a slab of 128 atoms lies about 0.5 eV lower in r²SCAN+rVV10.", "definition": "A binding energy is the energy that takes one electron out of that atom's core shell, with the other electrons relaxed and the nuclei held, as in the main line of an X-ray photoelectron spectrum (XPS). It counts from the clean face's vacuum level, with the substrate's own lines held where they are on the clean face, as spectra are aligned in practice. A measured spectrum counts from the sample's Fermi level, and so lies several eV lower, so it's the distances between the lines here, the substrate's included, that compare with one. A shift is this line less the other, so that a positive one is a higher binding energy. Its initial-state part is the change in the depth of the shell's Kohn–Sham level without a hole, and its final-state part is the rest, which is negative where the hole is better screened. Satellites, multiplets and vibrations are left out.", "method": "Plane-wave PAW DFT in VASP 6.6.1, in r²SCAN, HSE06 and PBEsol, all on that one structure, with a cutoff of 450 eV, real-space projectors, Gaussian smearing of 0.05 eV, the Γ point, and the Coulomb kernel cut off across the vacuum. The PAW files are H, N_GW, O and Hf_sv_GW. Each energy is the difference of two self-consistent total energies, with and without the hole (ΔSCF). The hole is spherical and has no spin, and the rest of the core is frozen. The runs have no spin. The electron leaves the slab. Our own classical correction turns the thin slab, with a hole in every cell, into a thick solid with one hole. It treats the hole as a charge in a layered dielectric (after Komsa and Pasquarello, Phys. Rev. Lett. 110, 095505, 2013), whose permittivity is the slab's own answer to a field in r²SCAN. With a hole the bands' fillings are held, with few or no empty bands, so VASP's warnings of too few bands and of their order are expected. The energy is minimised until a step gains under 3 meV, or for at most 16 steps (twice, if those still gain over 30), in PBEsol from the ground state's orbitals, and then in each other functional from the last one's. That aims at the state which grows out of the ground state, though where the hole pulls an empty level down, electrons can drift into it. Charges are Bader's, from critic2, and count the hole's own. They're only a rough guide to a shift, since a hole makes its atom's basin swell, and the border between two atoms of one element moves easily. So a species' gain of Bader electrons overstates what the hole draws from the slab, most of all where its atom is bonded to the surface. A bond here is a distance within about 0.4 Å of the sum of two covalent radii.", "scale": "The calculation gives only differences, so each functional is made to match one measured line of each element, which no shift depends on: O 1s at 539.9 eV in H2O gas (as given by Ozaki et al., 2016); Hf 4f7/2 at 14.2 eV from the Fermi level in hafnium (as given by the X-Ray Data Booklet), with HSE06 made to match r²SCAN on HfCl4 gas instead; N 1s at 405.52 eV in NH3 gas (as given by Jana and Herbert, 2023). ", "known_errors": "Our lab check was on OH, water and small molecules on oxides, half of them on TiO₂. r²SCAN missed 14 measured shifts between two lines of one element in one sample by 0.30 eV on average, or 11% of their mean size (HSE06 by 0.31 eV and PBEsol by 0.29 eV), and by 1.1 at most, and had the right sign in 14 of the 14 of 0.2 eV or more. It missed 4 distances between lines of unlike elements by 0.34 eV on average, or 0.16% (HSE06 by 0.26 eV and PBEsol by 0.53 eV), and by 0.5 at most. That met our own marks. It had no case like this one, with such a species on this sort of substrate, so these values' errors may be larger. A transition metal's own line in a compound is less sure: r²SCAN missed 6 measured shifts of Ti, Cr, Fe and Co between gases by 0.45 eV on average, or 18% (HSE06 by 0.30 eV). The scale of Hf is set in a metallic crystal, and carries over to other materials less well. On such scales r²SCAN's binding energies of gases were off from measurements by -0.1 to +0.1 eV for Sn, -1.2 to -0.3 eV for Ti, -1.1 to -0.3 eV for Cr, +0.3 to +0.4 eV for Fe and +0.2 to +0.9 eV for Co (at most 0.3%), and no other element was tested. A distance between such a line and another element's has that error too, and shifts between like compounds should be surer. On the molecules by which we chose the PAW files, r²SCAN's shifts differed on average from those of all-electron PySCF, whose whole core relaxes, by 0.03 eV for O (2%; 8 molecules; 0.05 eV in the final-state part alone), 0.04 eV for Hf (2%; 3 molecules; 0.25 eV in the final-state part alone) and 0.04 eV for N (1%; 8 molecules; 0.02 eV in the final-state part alone). In tests on a few insulators and semiconductors, a line moved by 0.03 eV on average and 0.16 at most with the holes twice as far apart, at the same coverage (21 holes, in PBEsol); by 0.03 eV on average and 0.10 at most with a thicker slab (9 holes, in PBEsol); by 0.01 eV on average and 0.08 at most with a finer k-mesh (15 holes, in PBEsol); by 0.03 eV on average and 0.13 at most with a cutoff of 600 eV and exact projectors (9 holes, in r²SCAN). Between our thin slabs of one compound, the distance of the substrate's own lines from each other varies by up to about 0.4 eV (0.7 in SrTiO₃). No shift of a surface species from a free molecule was checked against measurements, and such a one also has the error of the face's vacuum level. The lines are for this coverage, and include the field of the species in the other cells. In three PBEsol tests outside metals, a quarter of the coverage moved a line by 0.14 to 0.37 eV, or 14 to 27% of the species' change to the vacuum level. A line also depends on its structure: bonds 0.02 Å shorter moved one molecule's Hf 4f by 0.22 eV.", "substrate": {"about": "Its own lines are of a hole on one atom near the clean slab's middle, which is only 5 Å under its outermost atoms, moved by their initial-state shifts to the mean of that element's atoms there.", "binding_energy_eV": {"Hf 4f7/2": {"r²SCAN": 20.8, "HSE06": 20.77, "PBEsol": 20.41}, "O 1s": {"r²SCAN": 534.71, "HSE06": 534.7, "PBEsol": 534.81}}, "standard_deviation_of_those_atoms'_levels_in_r²SCAN_eV": {"Hf": 0.02, "O": 0.16}, "electronic_permittivity_in_the_slab's_middle_in_r²SCAN": 4.3, "change_of_the_vacuum_level_from_the_clean_face's_in_r²SCAN_eV": 0.13}, "lines": [{"line": "O 1s", "atom": "O1", "which_is": "O, bonded to N and 2 Hf of the surface", "atoms_like_it_with_itself": 1, "bond_lengths_ang": {"surface N": [1.43], "surface Hf": [2.11, 2.15]}, "height_over_the_clean_face's_outermost_heavy_atom_ang": -0.3, "binding_energy_eV": {"r²SCAN": 536.31, "HSE06": 536.31, "PBEsol": 536.45}, "shifts": [{"from": "the substrate's own line", "eV": {"r²SCAN": 1.6, "HSE06": 1.61, "PBEsol": 1.64}, "initial-state_part_in_r²SCAN_eV": 0.83, "final-state_part_in_r²SCAN_eV": 0.77}, {"from": "free H2O's O bonded to 2 H", "eV": {"r²SCAN": -3.59, "HSE06": -3.59, "PBEsol": -3.45}, "initial-state_part_in_r²SCAN_eV": -0.05, "final-state_part_in_r²SCAN_eV": -3.54}], "in_r²SCAN": {"bader_charge_without_and_with_the_hole_e": [-0.89, -0.53], "species'_gain_of_bader_electrons_with_the_hole": 0.64, "correction_for_the_hole's_images_already_included_eV": 3.13}}, {"line": "Hf 4f7/2", "atom": "Hf2", "which_is": "surface Hf bonded to 6 O, and to O of the species", "atoms_like_it_with_itself": 1, "bond_lengths_ang": {"O": [2.03, 2.04, 2.18, 2.2, 2.21, 2.24], "species O": [2.15]}, "height_over_the_clean_face's_outermost_heavy_atom_ang": -1.6, "binding_energy_eV": {"r²SCAN": 20.78, "HSE06": 20.78, "PBEsol": 20.4}, "shifts": [{"from": "the substrate's own line", "eV": {"r²SCAN": -0.02, "HSE06": 0.01, "PBEsol": -0.01}, "initial-state_part_in_r²SCAN_eV": -0.13, "final-state_part_in_r²SCAN_eV": 0.11}], "in_r²SCAN": {"bader_charge_without_and_with_the_hole_e": [2.63, 2.77], "correction_for_the_hole's_images_already_included_eV": 2.94}}, {"line": "N 1s", "atom": "N3", "which_is": "surface N bonded to 2 H, and to O of the species", "atoms_like_it_with_itself": 1, "bond_lengths_ang": {"H": [1.02, 1.02], "species O": [1.43]}, "height_over_the_clean_face's_outermost_heavy_atom_ang": 1.2, "binding_energy_eV": {"r²SCAN": 404.71, "HSE06": 404.77, "PBEsol": 404.65}, "in_r²SCAN": {"bader_charge_without_and_with_the_hole_e": [-0.6, -0.76], "correction_for_the_hole's_images_already_included_eV": 3.27}}, {"line": "Hf 4f7/2", "atom": "Hf4", "which_is": "surface Hf bonded to 5 O, and to O of the species", "atoms_like_it_with_itself": 1, "bond_lengths_ang": {"O": [1.97, 2.06, 2.06, 2.13, 2.19], "species O": [2.11]}, "height_over_the_clean_face's_outermost_heavy_atom_ang": -1.4, "binding_energy_eV": {"r²SCAN": 20.65, "HSE06": 20.65, "PBEsol": 20.29}, "shifts": [{"from": "the substrate's own line", "eV": {"r²SCAN": -0.15, "HSE06": -0.12, "PBEsol": -0.12}, "initial-state_part_in_r²SCAN_eV": -0.33, "final-state_part_in_r²SCAN_eV": 0.18}], "in_r²SCAN": {"bader_charge_without_and_with_the_hole_e": [2.6, 2.73], "correction_for_the_hole's_images_already_included_eV": 2.95}}], "agreement_of_the_functionals": {"shifts_whose_sign_they_agree_on": 3, "shifts_whose_sign_they_disagree_on": 0, "other_shifts_within_0.1_eV_of_zero_in_one_or_more": 1, "their_mean_span": "0.06 eV, or 4% of the shifts' mean size"}, "clean_face's_top_atoms'_binding_energies_in_r²SCAN_eV": ["N bonded to 2 H and 2 Hf, 0.0 Å deep: 402.16", "Hf bonded to 5 O and N, 1.3 Å deep: 20.60", "O bonded to H and 2 Hf, 0.9 Å deep: 535.74", "Hf bonded to 6 O and N, 1.6 Å deep: 20.81", "O bonded to 2 Hf, 0.4 Å deep: 534.07", "O bonded to 3 Hf, 1.8 Å deep: 534.58", "O bonded to 4 Hf, 2.9 Å deep: 535.05"], "structure": {"about": "In Å, with z along the outward normal. The atoms with lines are numbered, and the rest of the species and the slab's nearest atoms follow.", "cell_ang": [[10.179, 0.0, 0.0], [0.0, 10.368, 0.0], [0.0, 0.0, 23.0]], "atoms": ["O1 0.00 0.00 0.00", "Hf2 -1.34 -1.01 -1.35", "N3 -0.07 -0.05 1.43", "Hf4 0.75 1.64 -1.09", "H -0.27 -1.03 1.61", "H -0.91 0.47 1.67", "O -0.66 2.64 -0.14", "O -0.73 -2.52 -0.14", "O -3.14 -1.95 -1.56", "O 0.17 0.19 -2.43", "O 1.96 3.24 -1.55", "O 2.61 0.71 -0.60", "O -2.49 0.67 -0.56", "O -0.30 2.71 -2.68", "O -2.13 -0.28 -3.27", "O -0.31 -2.48 -2.68", "H -1.85 1.37 -0.28", "H 3.23 1.43 -0.30", "H -1.88 6.59 -0.30", "O 1.96 -1.96 -1.57", "Hf -1.32 4.18 -1.30", "Hf 0.73 -3.53 -1.05", "Hf 1.28 3.84 -3.57", "Hf -3.83 -1.36 -3.58", "H 0.64 4.57 0.60", "Hf -0.95 1.20 -4.04", "Hf 1.28 -1.36 -3.58"]}, "run_times": ["the ground state of a slab in VASP, in PBEsol and then r²SCAN and then HSE06, with its answer to a field (129 atoms): 1,595 s on 16 vCPUs (Intel Xeon).", "a core hole of a slab in VASP, in PBEsol and then r²SCAN and then HSE06, 4 runs (129 atoms): 999 to 1,970 s each on 16 vCPUs (AMD EPYC)."]}